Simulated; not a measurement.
{"formula": "Sr2MnFeO6", "space_group": "Fm-3m", "property": "orbital make-up of the electronic states", "method": {"name": "r²SCAN+U (U = 1.7 eV on Mn and 2.5 eV on Fe), with Löwdin's projections of the states", "program": "our DFT code", "known_error": "In our tests on eleven compounds of Cr to Ni, VASP's U, which acts on other orbitals than our DFT code's, gave the d states 1 to 9 points more of the valence edge, in one made the lowest empty state another band's, and moved the d states' centre up by up to 0.4 eV and the anion's p down by up to 0.6 in the five where those were compared, while another choice of orbitals often changes a share by 10 to 60% of itself."}, "notes": ["Our DFT code projects the states on free atoms' orbitals, made orthogonal by Löwdin's method, and our own script averages over energy, so counts and shares are approximate.", "A shell's centre is the mean energy of the middle 80% of its filled states, over all its element's atoms, and its marks are the means around their 10% and 90% points. Its count includes its share of the bonds, so a formally empty shell has one too.", "What a shell has below the lowest energy that is counted, as in the 2s bands of N, O and F, is left out, so its count can be short.", "Energies are from the Fermi level, and states are counted down to −12 eV. A shell may have gaps between its marks, so its centre is a mean and needn't be a level. Weight in a distant band can pull a mark far out, and the centre too.", "The U lowers the filled states of the shell that it acts on and raises the empty ones, so these figures depend on its size.", "Densities of states are of both spins, and are converged to about 5%, except beside narrow peaks and in dips. Those at the Fermi level are averaged over about 0.1 eV, so beside a steep edge they take in its tail.", "The rest of the states lies in shells that aren't named, such as most elements' outer s, or in no orbital, as between the atoms. Most metals' empty p shells aren't projected on, so their neighbours' counts and shares take in part of that weight.", "The empty d shell of Sr is projected on for the shares, and not for the counts.", "The d shell of Sr is wide enough to take in part of the neighbours' states, so its weight at the Fermi level can be too high.", "The remaining notes are on the crystal's structure and ground state.", "r²SCAN+U can choose the wrong magnetic order, or give one to a crystal that really has none."], "caution": "The crystal's structure or ground state is in some doubt; see the notes after the results.", "values": {"filled_shells": {"Mn 3d": {"electrons_per_atom": 4.8, "centre_eV": -3.78, "lower_mark_eV": -5.3, "upper_mark_eV": -0.9}, "Fe 3d": {"electrons_per_atom": 5.6, "centre_eV": -5.72, "lower_mark_eV": -6.8, "upper_mark_eV": -1.8}, "O 2p": {"electrons_per_atom": 5.1, "centre_eV": -2.35, "lower_mark_eV": -5.1, "upper_mark_eV": -0.6}}, "states_at_the_fermi_level_per_eV_per_atom": 0.31, "mean_states_per_eV_per_atom_in_ranges_from_the_fermi_level": {"−1.5 to 0 eV": 0.91, "−0.3 to 0 eV": 0.37, "0 to 0.3 eV": 0.21, "0 to 1.5 eV": 0.067}, "shares_at_the_fermi_level_percent": {"O 2p": 88, "Fe 3d": 6, "Mn 3d": 3, "Sr 4d": 1, "the rest": 2}, "states_at_the_fermi_level_per_eV_per_atom_of_its_element": {"Sr 4d": 0.019, "Mn 3d": 0.08, "Fe 3d": 0.18, "O 2p": 0.46}}, "structure": {"cell": {"a": 7.695}, "sites": [["Sr", "8c", 0.25, 0.25, 0.25], ["Mn", "4a", 0, 0, 0], ["Fe", "4b", 0.5, 0.5, 0.5], ["O", "24e", 0.2482, 0, 0]], "relaxed_in": "r²SCAN+U (U = 1.7 eV on Mn and 2.5 eV on Fe)", "starting_structure": "a calculated one from the Alexandria database"}, "ground_state": {"method": "r²SCAN+U", "program": "our DFT code", "energy_above_hull_meV_per_atom": 26, "magnetic_order": "ferromagnetic"}, "notes_on_the_results": {"notes": ["Within 1.5 eV of the Fermi level the density of states, per eV and atom and averaged over about 0.1 eV, is highest (1.59) at −1.10 eV. It stays above half of that from −1.38 to −0.43 eV. Within 1.5 eV of the Fermi level it is lowest (0.000) at +1.20 eV.", "The remaining notes are on the crystal's structure and ground state.", "The electrons with a U may settle in several states, and this is the lowest that a search found in this cell.", "The crystal comes out as a metal with its U, which suits insulators: a U favours moments, and an order of charges or orbitals that would open a gap can be missed."]}, "run_times": {"this_property": ["Our DFT code, r²SCAN+U single point with density of states, 2 runs (10 atoms, 8×8×8 k-mesh, 15×15×15 k-mesh for the density of states, spin-polarised): 19 s each on 16 vCPUs (AMD EPYC).", "Of these, the runs added for the analysis of the shells (methods run: r²SCAN+U) used 5.1 vCPU-minutes.", "Of these, the runs added for the analysis of the Fermi level (methods run: r²SCAN+U) used 5.1 vCPU-minutes.", "A calculation may also rest on runs that weren't added for it."]}}